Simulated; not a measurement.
{"formula": "Pb3Bi2S6", "space_group": "Cmcm", "property": "the elastic constants, and the bulk, shear and Young's moduli", "method": {"name": "small strains, starting from the crystal as relaxed in optB88-vdW", "program": "VASP 6.6.1", "run_in": "optB88-vdW", "as_run": ["VASP strained the relaxed crystal, in optB88-vdW."], "in_general": "The cell is strained slightly along each independent direction, its atoms are relaxed, and the elastic constants are read from the stresses, in the ground state's own method and magnetic order. The moduli are Hill's means for a dense polycrystal at 0 K. They say how a perfect crystal gives at first, and nothing of when it yields or breaks. Our DFT code, VASP or ABINIT gives the forces and stresses, and our own scripts fit the constants to them. Outside our DFT code they also relax the atoms, and they correct VASP's stress for its cutoff.", "caveats": ["The real crystal has Pb and Bi mixed almost equally on two sites. This is an ordered model of it, with Bi on the one that it seems to prefer."]}, "notes": ["VASP strained the relaxed crystal, in optB88-vdW."], "caution": "Some of these results are doubtful; see the notes after them.", "values": {"bulk_modulus_in_GPa": 52, "shear_modulus_in_GPa": 12, "Young's_modulus_in_GPa": 34}, "structure": {"cell": {"a": 4.121, "b": 13.57, "c": 20.831}, "sites": [["Pb", "4c", 0, 0.1772, 0.25], ["Bi", "8f", 0, 0.0853, 0.634], ["Pb", "8f", 0, 0.3582, 0.5459], ["S", "4a", 0, 0, 0], ["S", "4c", 0, 0.8246, 0.25], ["S", "8f", 0, 0.2753, 0.1017], ["S", "8f", 0, 0.4513, 0.6652]], "relaxed_in": "optB88-vdW", "starting_structure": "a guess, made by exchanging Pb and Bi on two sites of an entry of the Crystallography Open Database"}, "notes_on_the_results": {"notes": ["Elastic constants in GPa (atoms relaxed under strains of about 1%, x along a and y in the plane of a and b): C₁₁ = 92.7, C₁₂ = 40.5, C₁₃ = 31.5, C₂₂ = 72.9, C₂₃ = 37.3, C₃₃ = 88.9, C₄₄ = 0.9, C₅₅ = 18.2, C₆₆ = 36.9.", "A polycrystal, by Hill's mean: bulk modulus 52.4 GPa, shear modulus 12.3 GPa, Young's modulus 34.3 GPa, Poisson's ratio 0.39. The crystal is so anisotropic that the mean is only a rough guide, since Reuss's and Voigt's bounds put the shear modulus between 3.8 and 20.9 GPa. The stiffness against the strain ε₄ is so near zero that a small error could make the crystal unstable."], "on_the_method": {"caveats": ["The stiffness against the strain ε₄ is so near zero that a small error could make the crystal unstable."]}}, "run_times": {"this_calculation": ["The learned potential PET-OMat, finite-difference Hessian to precondition DFT's relaxation, 7 runs (22 atoms): 12 to 17 s each on 4 vCPUs (AMD EPYC), summing to 1.8 min.", "VASP, optB88-vdW relaxation in a fixed cell for the elastic constants, 7 runs (22 atoms, 90 k-points): from 12 min (2 steps) to 38 min (6 steps) on 32 vCPUs (AMD EPYC), summing to 2.8 h.", "VASP, optB88-vdW single point for the elastic constants (22 atoms, 90 k-points): 8.3 min on 32 vCPUs (AMD EPYC).", "Together these used 94 vCPU-hours."]}}